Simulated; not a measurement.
{"formula": "C16H13NO5S2Se", "space_group": "P2_1", "property": "band gap", "method": {"name": "HSE06, without phonons or spin–orbit coupling, but for the values that name the coupling", "program": "dft", "known_error": ""}, "notes": ["Coordinates of k are in the reciprocal axes of the conventional cell."], "values": {"band_gap_eV": 3.72, "gap_type": "indirect", "valence_top_at": "zone-boundary point k = (0.5, 0, 0)", "conduction_bottom_at": "Γ", "least_direct_gap_eV": 3.8, "least_direct_gap_at": "zone-boundary point k = (0, 0, 0.5)", "band_gap_with_spin_orbit_eV": 3.72}, "structure": {"cell": {"a": 4.518, "b": 18.282, "c": 9.379, "beta": 94.14}, "sites": [["C", "2a", 0.0143, 0, 0.4852], ["C", "2a", 0.0885, 0.891, 0.345], ["C", "2a", 0.1276, 0.4123, 0.7592], ["C", "2a", 0.1348, 0.2599, 0.4125], ["C", "2a", 0.1593, 0.9344, 0.465], ["C", "2a", 0.1823, 0.0427, 0.9785], ["C", "2a", 0.2023, 0.5218, 0.6192], ["C", "2a", 0.2714, 0.4787, 0.7411], ["C", "2a", 0.3024, 0.3797, 0.2546], ["C", "2a", 0.3714, 0.3087, 0.2145], ["C", "2a", 0.3895, 0.4385, 0.1733], ["C", "2a", 0.3787, 0.9924, 0.0316], ["C", "2a", 0.393, 0.8557, 0.9887], ["C", "2a", 0.4208, 0.0778, 0.2172], ["C", "2a", 0.4645, 0.9274, 0.9509], ["C", "2a", 0.4717, 0.797, 0.9067], ["H", "2a", 0.0812, 0.7845, 0.6179], ["H", "2a", 0.0666, 0.0343, 0.5776], ["H", "2a", 0.0629, 0.0411, 0.875], ["H", "2a", 0.1053, 0.2063, 0.4598], ["H", "2a", 0.2343, 0.2292, 0.7657], ["H", "2a", 0.1812, 0.3779, 0.8509], ["H", "2a", 0.2033, 0.8396, 0.3325], ["H", "2a", 0.1822, 0.3901, 0.348], ["H", "2a", 0.2608, 0.2942, 0.4903], ["H", "2a", 0.2758, 0.8452, 0.0832], ["H", "2a", 0.3295, 0.9166, 0.5447], ["H", "2a", 0.3436, 0.4939, 0.2068], ["H", "2a", 0.4158, 0.7418, 0.9378], ["O", "2a", 0.044, 0.2381, 0.8129], ["O", "2a", 0.0906, 0.6341, 0.3416], ["O", "2a", 0.3001, 0.6471, 0.1102], ["O", "2a", 0.2971, 0.2485, 0.2887], ["O", "2a", 0.4514, 0.7303, 0.3025], ["N", "2a", 0.4907, 0.5123, 0.8328], ["Se", "2a", 0.1399, 0.1237, 0.0948], ["S", "2a", 0.2129, 0.6833, 0.2392], ["S", "2a", 0.4075, 0.6027, 0.622]], "relaxed_in": "r²SCAN+rVV10", "starting_structure": "a measured one from the Crystallography Open Database"}, "ground_state": {"method": "r²SCAN+rVV10", "program": "dft", "energy_above_hull_meV_per_atom": 249, "band_gap_eV": 3.02, "magnetic_order": "none"}, "notes_on_the_results": {"notes": ["Spin–orbit coupling doesn't change the gap in r²SCAN on this structure, and so is taken not to change HSE06's."]}, "run_times": {"this_property": ["HSE06 single point with band energies (76 atoms, 8 k-points, bands at 5 k-points): 60 s on 32 vCPUs (Intel Xeon).", "r²SCAN single point, 2 runs (76 atoms): 16 s (12 k-points) and 21 s (48 k-points) on 16 vCPUs.", "r²SCAN single point with band energies, 2 runs (76 atoms, 12 k-points, bands at 41 k-points): 20 to 25 s each on 16 vCPUs (AMD EPYC).", "r²SCAN+SOC single point with band energies (76 atoms, 12 k-points, with a search for the band edges over many further k-points): 8.5 min on 16 vCPUs (Intel Xeon).", "Together these used 3.2 vCPU-hours.", "Of these, the runs added for a study of the band edges with spin–orbit coupling (methods run: r²SCAN, r²SCAN+SOC) used 2.6 vCPU-hours.", "A calculation may also rest on runs that weren't added for it."]}}